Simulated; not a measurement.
{"formula": "Bi", "space_group": "R-3m", "property": "relaxed structure and ground state", "method": {"name": "r²SCAN+rVV10", "program": "dft", "spin_orbit_shift_from": {"band gap": "r²SCAN+rVV10+SOC"}, "in_general": "The crystal is relaxed with density functional theory in a plane-wave PAW code, using r²SCAN+rVV10, with spin. That is r²SCAN, a meta-GGA functional, with the nonlocal rVV10 term for dispersion forces. DFT starts from a learned potential's guess (PET-MAD or PET-OMat) where that lies near the starting structure, and from the starting structure too where the guess goes far. A few collinear magnetic orders are tried wherever a moment survives, and the relaxation keeps the starting symmetry unless such an order lowers it. All this is at 0 K, for perfectly ordered crystals, without zero-point energy, spin–orbit coupling or a Hubbard U."}, "structure": {"cell": {"a": 4.52, "c": 12.042}, "sites": [["Bi", "6c", 0, 0, 0.2336]], "relaxed_in": "r²SCAN+rVV10", "starting_structure": "a measured one from the Crystallography Open Database", "before_relaxation": {"space_group": "R-3m", "cell": {"a": 4.546, "c": 11.862}, "sites": [["Bi", "6c", 0, 0, 0.2339]]}}, "values": {"volume_Å3_per_atom": 35.5, "density_g_per_cm3": 9.77, "formation_energy_eV_per_atom": 0.0, "cohesive_energy_eV_per_atom": 2.55, "band_gap_eV": 0.0, "formation_energy_with_spin_orbit_eV_per_atom": 0.0, "band_gap_with_spin_orbit_eV": 0.0, "magnetic_order": "none"}, "measured": ["Measured at 298 K: a = 4.546 Å and c = 11.862 Å (Schiferl and Barrett, Journal of Applied Crystallography, 1969; COD 9009658). The relaxed volume is 0.4% larger. In the measured cell, the relaxed fractional coordinates put every atom within 0.01 Å of its measured place."], "notes_on_the_results": {"notes": ["Relaxed Bi: space group R-3m, 2 atoms in the primitive cell, 35.50 Å³ per atom, 9.77 g/cm³", "Neighbours: Bi has 6 Bi (3 at 3.07 and 3 at 3.55 Å) [octahedron, uneven bonds, angles 79 to 95°].", "The strongest bonds, judged by their lengths, form layers, and the shortest contact between those is Bi–Bi at 3.55 Å.", "Formation energy: 0.000 eV per atom, from rhombohedral Bi (space group R-3m).", "Magnetism: no moments survive from a start with parallel spins.", "Band gap (r²SCAN+rVV10): none, as the valence and conduction bands overlap, by at least 0.33 eV. The density of states at the Fermi level, averaged over about 0.1 eV, is 0.07 per eV per atom.", "Band gap in r²SCAN+rVV10, with spin–orbit coupling: none, as the valence and conduction bands overlap by at least 0.08 eV. Without it there is none, as they overlap by at least 0.33 eV. The two overlaps come from different k-points, so a change in them needn't all be the coupling's. The coupling hardly changes the density of states at the Fermi level.", "In r²SCAN+rVV10 the coupling hardly changes the formation energy."]}, "run_times": {"this_calculation": ["r²SCAN+rVV10 single point (2 atoms, 5×5×5 k-mesh, spin-polarised): 5 s on 4 vCPUs (Intel Xeon).", "r²SCAN+rVV10 relaxation (2 atoms, 11×11×11 k-mesh, 8 steps): 9 s on 4 vCPUs (AMD EPYC).", "r²SCAN+rVV10 relaxation (2 atoms, 15×15×15 k-mesh, 6 steps): 11 s on 16 vCPUs (Intel Xeon).", "r²SCAN+rVV10 single point with band energies, 3 runs (2 atoms, 9×9×9 k-mesh): from 4 s (bands at 87 k-points) to 8 s (bands at 360 k-points) on 4 vCPUs (Intel Xeon), summing to 18 s.", "r²SCAN+rVV10 single point with band energies (2 atoms, 9×9×9 k-mesh, bands at 1,077 k-points): 8 s on 16 vCPUs (Intel Xeon).", "r²SCAN+rVV10 single point with density of states (2 atoms, 13×13×13 k-mesh): 6 s on 4 vCPUs (AMD EPYC).", "r²SCAN+rVV10+SOC single point with density of states (2 atoms, 13×13×13 k-mesh): 9 s on 16 vCPUs (AMD EPYC).", "r²SCAN+rVV10+SOC single point with band energies (2 atoms, 13×13×13 k-mesh, bands at 12 k-points): 9 s on 16 vCPUs (Intel Xeon).", "Together these used 12 vCPU-minutes."]}}